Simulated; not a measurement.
{"formula": "Sc8Zr2In", "space_group": "C2/m", "property": "orbital make-up of the electronic states", "method": {"name": "r²SCAN, with Löwdin's projections of the states", "program": "our DFT code", "known_error": "In our tests on 61 crystals, our DFT code and VASP agreed within 0.05 eV on a centre and 1 point on a share nine times in ten, but another choice of orbitals often changes a share by 10 to 60% of itself, and typically moves a centre by 0.1 eV, or by 0.3 for an early metal's d and 0.7 for a metal's p."}, "notes": ["Our DFT code projects the states on free atoms' orbitals, made orthogonal by Löwdin's method, and our own script averages over energy, so counts and shares are approximate.", "A shell's centre is the mean energy of the middle 80% of its filled states, over all its element's atoms, and its marks are the means around their 10% and 90% points. Its count includes its share of the bonds, so a formally empty shell has one too.", "Energies are from the Fermi level, and states are counted down to −17 eV. A shell may have gaps between its marks, so its centre is a mean and needn't be a level. Weight in a distant band can pull a mark far out, and the centre too.", "Densities of states are of both spins, and are converged to about 5%, except beside narrow peaks and in dips. Those at the Fermi level are averaged over about 0.1 eV, so beside a steep edge they take in its tail.", "The rest of the states lies in shells that aren't named, such as most elements' outer s, or in no orbital, as between the atoms. Most metals' empty p shells aren't projected on, so their neighbours' counts and shares take in part of that weight.", "The d shell of Sc is wide enough to take in part of the neighbours' states, so its weight in the filled states and at the Fermi level can be too high.", "These states are calculated without spin–orbit coupling, which would split In 5p."], "caution": "The crystal's structure or ground state is in some doubt; see the notes after the results.", "values": {"filled_shells": {"Sc 3d": {"electrons_per_atom": 1.8, "centre_eV": -0.97, "lower_mark_eV": -2.3, "upper_mark_eV": -0.2}, "Zr 4d": {"electrons_per_atom": 3.3, "centre_eV": -1.05, "lower_mark_eV": -2.1, "upper_mark_eV": -0.3}, "In 5s": {"electrons_per_atom": 1.3, "centre_eV": -5.76, "lower_mark_eV": -6.6, "upper_mark_eV": -3.1}, "In 5p": {"electrons_per_atom": 3.0, "centre_eV": -1.84, "lower_mark_eV": -3.6, "upper_mark_eV": -0.5}}, "states_at_the_fermi_level_per_eV_per_atom": 1.18, "mean_states_per_eV_per_atom_in_ranges_from_the_fermi_level": {"−1.5 to 0 eV": 1.17, "−0.3 to 0 eV": 1.15, "0 to 0.3 eV": 1.2, "0 to 1.5 eV": 1.38}, "shares_at_the_fermi_level_percent": {"Sc 3d": 69, "Zr 4d": 16, "In 5p": 3, "the rest": 12}, "states_at_the_fermi_level_per_eV_per_atom_of_its_element": {"Sc 3d": 1.12, "Zr 4d": 1.02, "In 5s": 0.012, "In 5p": 0.41}}, "structure": {"cell": {"a": 16.596, "b": 4.541, "c": 7.266, "beta": 105.2}, "sites": [["Sc", "4i", 0.0946, 0, 0.4412], ["Sc", "4i", 0.1811, 0, 0.9039], ["Sc", "4i", 0.36, 0, 0.8197], ["Sc", "4i", 0.4565, 0, 0.276], ["Zr", "4i", 0.2805, 0, 0.3804], ["In", "2a", 0, 0, 0]], "relaxed_in": "r²SCAN", "starting_structure": "a calculated one from the Alexandria database"}, "ground_state": {"method": "r²SCAN", "program": "our DFT code", "energy_above_hull_meV_per_atom": 59, "magnetic_order": "ferromagnetic", "kind_of_order_is_decided_in_this_method": false}, "notes_on_the_results": {"notes": ["Within 1.5 eV of the Fermi level the density of states, per eV and atom and averaged over about 0.1 eV, is highest (1.55) at +1.15 eV. Within 1.5 eV of the Fermi level it is lowest (0.78) at −1.40 eV.", "The remaining notes are on the crystal's structure and ground state.", "The magnetic order is undecided, since the lowest states are too close to rank with confidence. DFT often gives a metal weak moments that the real one lacks, so this one's may not be real."]}, "run_times": {"this_property": ["Our DFT code, r²SCAN single point with density of states (11 atoms, 320 k-points, 2,250-point k-mesh for the density of states, spin-polarised): 2.9 min on 16 vCPUs (AMD EPYC)."]}}